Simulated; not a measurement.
{"material": "amorphous Al₈₅Y₁₅ oxide", "nominal_atomic_percent": {"Al": 34.0, "O": 60.0, "Y": 6.0}, "how_its_cells_were_made": "The learned potential PET-MAD-S 1.6 cooled 6 melts of about 100 atoms (starting temperature 3200 to 3600 K) at 70 to 78 K/ps, with its pressure corrected to DFT's, to 45% of their starting temperature, and then to 300 K in a few ps. VASP, in r²SCAN+rVV10 without spin, then relaxed each glass's atoms and volume at 0 K. Springs kept the hot anions from pairing. So fast a quench leaves more disorder than a real glass has, and the composition may really crystallise or unmix.", "cell": "Number 1 of 6. One cell's values scatter about the glass's.", "atoms_in_the_cell": {"Al": 34, "O": 60, "Y": 6}, "structure": {"method": "A learned potential's quench, last relaxed in r²SCAN+rVV10 by our DFT code.", "cubic_cell_side_angstrom": 10.429, "positions_angstrom": {"Al": [[6.02, 6.27, 8.78], [9.61, 7.41, 2.53], [1.71, 0.68, 5.92], [3.87, 2.6, 4.75], [10.4, 6.66, 7.17], [0.99, 2.3, 0.49], [1.99, 1.28, 2.89], [2.79, 10.3, 0.07], [5.77, 1.88, 7.22], [4.36, 7.82, 1.77], [2.63, 6.65, 6.25], [1.35, 4.87, 9.2], [3.13, 7.46, 9.35], [9.91, 2.07, 4.52], [8.82, 1.43, 9.54], [8.64, 0.41, 6.57], [8.32, 4.42, 2.87], [5.47, 5.01, 1.39], [2.95, 5.49, 3.43], [4.22, 4.58, 7.99], [1.49, 3.94, 6.04], [9.14, 4.31, 10.26], [0.19, 9.86, 1.03], [4.72, 0.23, 2.52], [3.82, 8.63, 4.67], [8.22, 6.53, 5.17], [6.35, 8.35, 6.49], [9.49, 7.58, 9.67], [0.63, 4.35, 2.81], [0.53, 9.83, 8.12], [7.15, 7.46, 0.77], [3.81, 2.79, 9.85], [3.75, 9.56, 7.53], [1.5, 6.95, 1.2]], "O": [[10.3, 8.09, 8.2], [9.66, 9.57, 2.55], [5.67, 8.35, 0.81], [4.47, 0.44, 0.81], [1.48, 4.68, 4.39], [1.92, 5.36, 1.97], [2.83, 4.0, 9.04], [7.96, 4.84, 4.69], [10.04, 1.17, 0.43], [8.82, 3.12, 9.01], [2.53, 9.73, 5.02], [7.53, 1.85, 7.05], [1.05, 7.58, 2.87], [9.17, 7.71, 4.35], [3.16, 4.97, 6.56], [4.84, 3.5, 0.7], [7.24, 1.08, 10.17], [10.33, 7.87, 0.78], [7.63, 9.45, 6.1], [4.91, 2.9, 8.44], [3.44, 6.87, 4.65], [8.67, 0.91, 4.79], [0.1, 10.24, 6.32], [1.13, 9.74, 9.85], [9.18, 5.87, 9.54], [3.77, 9.23, 9.32], [1.01, 7.14, 5.88], [2.21, 0.07, 7.53], [3.97, 4.13, 3.91], [9.34, 0.31, 8.31], [6.38, 0.62, 2.82], [4.3, 6.09, 9.11], [1.64, 6.48, 9.79], [2.49, 2.37, 5.85], [4.77, 8.98, 6.05], [5.32, 2.71, 5.7], [3.0, 7.77, 7.54], [0.92, 1.06, 4.23], [5.98, 5.08, 7.42], [1.83, 10.42, 1.72], [10.32, 2.98, 6.0], [6.49, 4.36, 2.71], [6.23, 7.89, 8.17], [8.25, 3.66, 1.16], [2.95, 7.93, 0.8], [8.02, 8.44, 10.05], [6.54, 7.08, 5.26], [1.45, 2.76, 2.13], [5.16, 0.32, 7.77], [2.48, 1.68, 10.16], [9.67, 5.57, 2.43], [8.79, 6.16, 6.76], [9.63, 3.25, 3.31], [7.82, 7.51, 2.33], [0.7, 4.99, 7.52], [0.46, 3.89, 10.36], [4.47, 6.16, 2.3], [4.45, 9.0, 3.09], [6.5, 5.9, 0.12], [3.68, 1.36, 3.45]], "Y": [[6.06, 9.76, 9.6], [5.7, 4.96, 4.96], [6.59, 2.26, 1.38], [0.57, 8.93, 4.45], [8.58, 3.9, 7.01], [7.78, 9.59, 3.74]]}}, "density": {"method": "The volume that VASP's r²SCAN+rVV10 gave after the learned potential's quench.", "known_error": "It was 4% from the measured density (root mean square) in 45 oxide glasses and dense films.", "g_per_cm3": 3.53}, "thermal_conductivity": {"method": "Calculated by the harmonic theory of Allen and Feldman, in r²SCAN+rVV10 without spin, by our plane-wave PAW DFT code. That relaxed the cell's atoms again at its volume, to 0.003 eV/Å, and found its force constants by perturbation theory, at 500 eV and Γ. They were interpolated to 4×4×4 wavevectors, with the long-ranged forces of the Born charges. A mode's diffusivity sums its couplings to the others by the heat flux, and we gave that sum's delta function a Gaussian's standard deviation of 1.5 meV, which is four spacings of the lower half of the modes. The modes have Bose–Einstein statistics, and the structure is frozen at every temperature. Anharmonicity, the long free paths of sound waves, any electrons' heat and a film's interfaces are left out.", "known_error": "It usually reads low, and it failed its check on films. For about 55 bulk oxide glasses at room temperature, it gave a median 0.8 of the measured value, and 0.65 to 1.1 for eight in ten. About a quarter of those were measured as diffusivities, which we multiplied by our own heat capacities. For 19 oxide and nitride films the median was 0.8 too, but that range was 0.5 to 1.6, and it predicted the changes between one laboratory's films no better than assuming none. In–Zn and In–Ga–Zn oxides read 0.45 to 0.75, and no oxide of Hf or Zr could be checked. Other temperatures are nearly unchecked, and the cold values can be much lower still, as Si₃N₄'s was at 100 K.", "cautions": ["Some of these results are doubtful; see the notes after them."], "at_300_k_w_per_m_k": 1.29, "along_x_y_and_z_at_300_k_w_per_m_k": [1.26, 1.3, 1.31], "by_temperature_w_per_m_k": {"100 K": 0.504, "150 K": 0.792, "200 K": 1.01, "250 K": 1.17, "300 K": 1.29, "400 K": 1.44, "500 K": 1.53, "600 K": 1.58}, "notes_on_the_results": {"cautions": ["In this cell, halving or doubling the Gaussian changes the value at 100 K by 11%."]}}, "dielectric_response": {"method": "Perturbation theory in r²SCAN+rVV10 by our DFT code, on a shifted 2×2×2 mesh, with the ions' part from the harmonic modes at Γ. One soft mode can dominate that part in a cell.", "known_error": "These weren't themselves checked against measurements. In 356 oxide cells both constants were a median 2% above those of a method in VASP, whose static constant erred by about 25% against measured oxides. That one was 1.6 to 1.8 times too high for five of nine films with much La or Zr, and only 0.4 to 0.6 of the four highest measured constants, those of Nb₂O₅, SrTa₂O₆, LaLuO₃ and a bismuth borate.", "electronic_dielectric_constant": 2.99, "static_dielectric_constant": 9.25, "mean_born_charges_e": {"Al": 2.75, "O": -1.92, "Y": 3.62}}, "run_times": ["r²SCAN+rVV10 relaxation, perturbation theory with a field and Allen–Feldman sums in our DFT code (100 atoms): 416 s on 16 vCPUs (AMD EPYC)."]}